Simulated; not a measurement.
{"formula": "Ag2TeSe", "space_group": "Cm", "property": "orbital make-up of the electronic states", "method": {"name": "r²SCAN+rVV10, with Löwdin's projections of the states", "program": "our DFT code", "known_error": "In our tests on 61 crystals, our DFT code and VASP agreed within 0.05 eV on a centre and 1 point on a share nine times in ten, but another choice of orbitals often changes a share by 10 to 60% of itself, and typically moves a centre by 0.1 eV, or by 0.3 for an early metal's d and 0.7 for a metal's p."}, "notes": ["Our DFT code projects the states on free atoms' orbitals, made orthogonal by Löwdin's method, and our own script averages over energy, so counts and shares are approximate.", "A shell's centre is the mean energy of the middle 80% of its filled states, over all its element's atoms, and its marks are the means around their 10% and 90% points. Its count includes its share of the bonds, so a formally empty shell has one too.", "Energies are from the Fermi level, and states are counted down to −12 eV, or −17 for Te 5s, Te 5p and Se 4p. A shell may have gaps between its marks, so its centre is a mean and needn't be a level. Weight in a distant band can pull a mark far out, and the centre too.", "Densities of states are of both spins, and are converged to about 5%, except beside narrow peaks and in dips. Those at the Fermi level are averaged over about 0.1 eV, so beside a steep edge they take in its tail.", "The rest of the states lies in shells that aren't named, such as most elements' outer s, or in no orbital, as between the atoms. Most metals' empty p shells aren't projected on, so their neighbours' counts and shares take in part of that weight.", "These states are calculated without spin–orbit coupling, which would split Se 4p and Te 5p.", "The remaining notes are on the crystal's structure and ground state.", "r²SCAN+rVV10 puts Cu's and Ag's filled d levels too high, so such a compound's gap is typically 0.6 to 1.1 eV too narrow, and can close."], "values": {"filled_shells": {"Ag 4d": {"electrons_per_atom": 9.9, "centre_eV": -4.48, "lower_mark_eV": -5.5, "upper_mark_eV": -3.0}, "Te 5s": {"electrons_per_atom": 1.8, "centre_eV": -11.85, "lower_mark_eV": -13.9, "upper_mark_eV": -7.5}, "Te 5p": {"electrons_per_atom": 4.3, "centre_eV": -3.51, "lower_mark_eV": -5.9, "upper_mark_eV": -0.9}, "Se 4p": {"electrons_per_atom": 4.6, "centre_eV": -3.59, "lower_mark_eV": -5.8, "upper_mark_eV": -1.2}}, "states_at_the_fermi_level_per_eV_per_atom": 0.2, "mean_states_per_eV_per_atom_in_ranges_from_the_fermi_level": {"−1.5 to 0 eV": 0.38, "−0.3 to 0 eV": 0.19, "0 to 0.3 eV": 0.21, "0 to 1.5 eV": 0.26}, "shares_at_the_fermi_level_percent": {"Te 5p": 45, "Se 4p": 31, "Ag 4d": 14, "Te 5s": 1, "the rest": 8}, "states_at_the_fermi_level_per_eV_per_atom_of_its_element": {"Ag 4d": 0.056, "Te 5s": 0.011, "Te 5p": 0.35, "Se 4p": 0.24}}, "structure": {"cell": {"a": 8.129, "b": 4.551, "c": 5.925, "beta": 105.25}, "sites": [["Ag", "2a", 0, 0, 0], ["Ag", "2a", 0.1098, 0, 0.5674], ["Te", "2a", 0.343, 0, 0.0748], ["Se", "2a", 0.4321, 0, 0.5435]], "relaxed_in": "r²SCAN+rVV10", "starting_structure": "a calculated one from the Alexandria database"}, "ground_state": {"method": "r²SCAN+rVV10", "program": "our DFT code", "energy_above_hull_meV_per_atom": 104, "magnetic_order": "none"}, "notes_on_the_results": {"notes": ["Within 1.5 eV of the Fermi level the density of states, per eV and atom and averaged over about 0.1 eV, is highest (0.75) at −1.35 eV. Within 1.5 eV of the Fermi level it is lowest (0.19) at −0.15 eV."]}, "run_times": {"this_property": ["Our DFT code, r²SCAN+rVV10 single point with density of states (4 atoms, 486 k-points, 3,468-point k-mesh for the density of states): 30 s on 16 vCPUs (AMD EPYC)."]}}